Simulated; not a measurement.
{"formula": "In2GaAlTe4", "space_group": "C2", "property": "Raman spectrum", "method": {"name": "harmonic modes at Γ, from force constants by displacements in r²SCAN+rVV10, and Born charges and Raman tensors by perturbation theory in r²SCAN, with Placzek's formula for a powder's areas at 532 nm and 300 K, off resonance", "program": "The DFT code, with our own scripts for the modes, their symmetries and their areas", "known_error": "In our tests on 40 insulators, half of 110 measured Raman lines were met within 1.4%, and nine in ten within 7%."}, "notes": ["Strongest means of largest area. Widths aren't calculated, and a narrow line may stand taller.", "Only a few kinds of bond are examined in naming a mode's motion, so it may also stretch others.", "Stability away from Γ wasn't calculated.", "The values leave out spin–orbit coupling.", "The remaining notes are on the crystal's structure and ground state.", "Without spin–orbit coupling, a narrow gap in r²SCAN+rVV10 of a compound of Sb, Te, Hg or Tl can be too wide as well as too narrow."], "caution": "Some of these results are doubtful; see the notes after them.", "structure": {"cell": {"a": 8.89, "b": 10.439, "c": 7.126, "beta": 128.2}, "sites": [["In", "2a", 0, 0, 0], ["In", "2b", 0, 0.2508, 0.5], ["Ga", "2a", 0, 0.4194, 0], ["Al", "2b", 0, 0.6703, 0.5], ["Te", "4c", 0.2071, 0.5295, 0.429], ["Te", "4c", 0.2175, 0.7795, 0.9253]], "relaxed_in": "r²SCAN+rVV10", "starting_structure": "a calculated one from the Alexandria database"}, "values": {"lines_allowed_by_symmetry": 21, "strongest_line_cm-1": null, "strongest_line_percent_of_area": null, "strongest_line_efficiency_1e-9_per_cm_per_sr": null, "total_efficiency_1e-9_per_cm_per_sr": null, "lines": [{"frequency_cm-1": 21, "symmetry": "B", "area_percent_of_strongest": null, "kinetic_energy_and_motion": "Te 52%, In 47%"}, {"frequency_cm-1": 36, "symmetry": "B", "area_percent_of_strongest": null, "kinetic_energy_and_motion": "Te 61%, In 34%"}, {"frequency_cm-1": 41, "symmetry": "A", "area_percent_of_strongest": null, "kinetic_energy_and_motion": "In 69%, Te 31%"}, {"frequency_cm-1": 51, "symmetry": "A", "area_percent_of_strongest": null, "kinetic_energy_and_motion": "In 58%, Te 26%"}, {"frequency_cm-1": 62, "symmetry": "B", "area_percent_of_strongest": null, "kinetic_energy_and_motion": "In 58%, Te 35%"}, {"frequency_cm-1": 62, "symmetry": "B", "area_percent_of_strongest": null, "kinetic_energy_and_motion": "Te 53%, In 39%"}, {"frequency_cm-1": 72, "symmetry": "B", "area_percent_of_strongest": null, "kinetic_energy_and_motion": "Te 52%, In 44%"}, {"frequency_cm-1": 72, "symmetry": "A", "area_percent_of_strongest": null, "kinetic_energy_and_motion": "Te 75%, In 22%"}, {"frequency_cm-1": 82, "symmetry": "B", "area_percent_of_strongest": null, "kinetic_energy_and_motion": "Te 56%, In 28%"}, {"frequency_cm-1": 85, "symmetry": "A", "area_percent_of_strongest": null, "kinetic_energy_and_motion": "Te 76%, In 15%"}, {"frequency_cm-1": 93, "symmetry": "B", "area_percent_of_strongest": null, "kinetic_energy_and_motion": "In 60%, Te 35%"}, {"frequency_cm-1": 97, "symmetry": "A", "area_percent_of_strongest": null, "kinetic_energy_and_motion": "Te 96%"}, {"frequency_cm-1": 98, "symmetry": "B", "area_percent_of_strongest": null, "kinetic_energy_and_motion": "Te 56%, In 34%"}, {"frequency_cm-1": 103, "symmetry": "A", "area_percent_of_strongest": null, "kinetic_energy_and_motion": "Te 86%"}, {"frequency_cm-1": 138, "symmetry": "A", "area_percent_of_strongest": null, "kinetic_energy_and_motion": "Te 98%"}, {"frequency_cm-1": 172, "symmetry": "A", "area_percent_of_strongest": null, "kinetic_energy_and_motion": "Ga 60%, Te 40%; stretches Ga–Te"}, {"frequency_cm-1": 182, "symmetry": "B", "area_percent_of_strongest": null, "kinetic_energy_and_motion": "Ga 69%, Te 31%; stretches Ga–Te"}, {"frequency_cm-1": 200, "symmetry": "B", "area_percent_of_strongest": null, "kinetic_energy_and_motion": "Ga 73%, Te 27%; stretches Ga–Te"}, {"frequency_cm-1": 263, "symmetry": "A", "area_percent_of_strongest": null, "kinetic_energy_and_motion": "Al 86%; stretches Al–Te"}, {"frequency_cm-1": 287, "symmetry": "B", "area_percent_of_strongest": null, "kinetic_energy_and_motion": "Al 88%; stretches Al–Te"}, {"frequency_cm-1": 316, "symmetry": "B", "area_percent_of_strongest": null, "kinetic_energy_and_motion": "Al 90%; stretches Al–Te"}], "optical_modes_by_where_symmetry_allows_them": {"Raman and infrared": "9A + 12B"}, "mean_electronic_permittivity": 14.93}, "ground_state": {"method": "r²SCAN+rVV10", "program": "dft", "energy_above_hull_meV_per_atom": 118, "magnetic_order": "none"}, "notes_on_the_results": {"notes": ["In r²SCAN+rVV10 the least direct gap is only 0.64 eV, under our limit of 0.7 eV, below which a response of third order depends strongly on the gap, and may not be converged. So the lines' areas are unsettled, and nothing that rests on them counts as a value.", "Its lines under 50 cm⁻¹ aren't counted among the strongest, in the shares or in the efficiencies. They lie close to the laser's own line, and their areas go nearly as the inverse square of an unsure frequency. As calculated, and in percent of the strongest line above 50 cm⁻¹, those areas are 16 at 21, 2 at 36 and 3 at 41 cm⁻¹.", "By the unsettled areas, the line of largest area above 50 cm⁻¹, at 97 cm⁻¹ and of symmetry A, has an efficiency of 263249 × 10⁻⁹ per cm and steradian, and 28% of the area of all the transverse lines above 50 cm⁻¹. Together, they have 929392 × 10⁻⁹ per cm and steradian.", "The line at 72 cm⁻¹ is 69% as strong as the strongest, so the calculation's error could make them change places.", "A spectrum might not resolve the strongest and the line at 98.2 cm⁻¹. As one line, they would have an efficiency of 330130 × 10⁻⁹ per cm and steradian, but only vibrations that symmetry makes equal count as one line here.", "In the vibration at 97 cm⁻¹, with the largest move of an atom taken as 0.1 Å, the first-order changes of length include +0.04 Å for Al–Te (2.64 Å long) and +0.05 to +0.06 Å for Ga–Te (2.66 Å long).", "For the three strongest lines above 50 cm⁻¹ by the unsettled areas, the sites with at least 15% of the kinetic energy are: Te1 (68%) and Te2 (29%) in the A line at 97 cm⁻¹; Te1 (58%), In2 (18%) and Te2 (16%) in the A line at 72 cm⁻¹; Te2 (57%) and Te1 (19%) in the A line at 85 cm⁻¹. An element's sites are numbered in the structure's order.", "With a least direct gap of only 0.64 eV in r²SCAN+rVV10, the Raman strengths are rough, and in our test a gap of 1.2 eV gave ZnO the wrong strongest line. They grow fast as a gap narrows, so any error in the gap shows in them, and a laser of 2.33 eV that is near the real gap, or above it, gives other strengths, by resonance.", "Polar modes are given at their transverse frequencies, with only the Raman area that is scattered within about 15 cm⁻¹ of those. Their longitudinal and oblique waves scatter at other frequencies, up to 326 cm⁻¹, and are left out of the lines, the total and the shares.", "The remaining notes are on the crystal's structure and ground state.", "In a separate calculation of its elastic constants at 0 K, a strain lowered the structure's energy, so it came out mechanically unstable. These values are for it undistorted."]}, "run_times": {"this_property": ["r²SCAN+rVV10 finite-difference Γ-point phonons with their ground state (8 atoms, 168 k-points): 89 s on 16 vCPUs (AMD EPYC).", "r²SCAN DFPT permittivity and Born charges with their ground state (8 atoms, 168 k-points, further k-points of its own for the field's response): 64 s on 16 vCPUs (AMD EPYC).", "r²SCAN DFPT Raman tensors and χ⁽²⁾ with their ground state (8 atoms, 4×4×4 k-mesh, 448-point k-mesh for the density and further k-points of its own for the field's response): 23 min on 16 vCPUs (Intel Xeon).", "Together these used 6.8 vCPU-hours."]}}